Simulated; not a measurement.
{"material": "R-3c LaCuO₃(01-12) on Fm-3m NdS(100)", "family": "joints between two conductors", "design": {"substrate": "NdS", "film": "LaCuO3", "fit": 1}, "method": "One abrupt interface between two stoichiometric slabs in vacuum, at 0 K, with the film strained to the substrate. Indices are on the axes of each space group's standard setting. Each crystal was relaxed beforehand in r²SCAN+rVV10 in VASP. The learned potential PET-MAD ranked its faces and endings, and with D3 chose the arrangement, and but for magnetic metals and some other magnets set the film's thinning and inner displacements and each slab's far face, which DFT holds as they are. r²SCAN+rVV10 in our DFT code (PAW, 480 eV, dipole correction) relaxed up to 6 Å on each side of the interface, and the same atoms of each slab alone, for up to three pairs of endings. The values are those of the pair with the highest work of separation less the cost of its two cuts, which is the potential's less what the bare slabs gain in DFT.", "check_against_measurements": {"summary": "The works were compared with published values for 30 pairs. The 6 pairs of solid elements, whose values rest on estimated surface energies, were 0.27 J/m² off (root mean square), but the 24 of a metal on a carbide, nitride or boride, mostly measured as liquid drops and then raised by 28% (the median by which the solid metals' calculated surface energies exceed their liquids' measured surface tensions), were 1.3 J/m² too high on average, and their differences hardly beat predicting none (1.15 against 1.26 J/m²). The work functions of 41 faces, nearly all of elements, were 0.31 eV off, and 0.11 eV too low on average. Works between other compounds, and the distance, are unchecked. About a fifth of the library was added after this comparison: most of its magnets, ordered alloys and semimetals, every crystal of over 24 atoms, and those with Pr, Nd or a noble gas.", "properties": {"work of separation": {"bar": "missed, with an error in a change of 1.18 J/m², against a bar of 0.45 and 1.44 for predicting no change", "least_change_taken_as_resolved": "1.45 J/m²"}, "contact potential": {"bar": "missed, with an error in a change of 0.41 eV, against a bar of 0.30 and 0.82 for predicting no change", "least_change_taken_as_resolved": "0.45 eV"}}}, "warnings": ["The 4f electrons of Nd are held in the core, as for a trivalent atom, by pslibrary's PAW files with an added f projector that was set by agreement with VASP.", "Nothing tests how far the two crystals would react in time, or whether this interface could be grown. Other faces, endings or oxygen contents can give very different values."], "caution": "Some of these results are doubtful; see the notes after them.", "substrate": {"formula": "NdS", "space_group": "Fm-3m", "lattice_lengths_A": [5.735, 5.735, 5.735], "face": "(100)", "cells_in_the_ending": 1, "outer_planes_before_relaxing": "NdS, NdS at 2.9 Å", "on_the_relaxed_bare_face": "each element's outermost atom lies at a depth of 0.0 Å for S and 0.3 Å for Nd", "bare_work_function_eV": 2.38}, "film": {"formula": "LaCuO3", "space_group": "R-3c", "lattice_lengths_A": [5.47, 5.47, 13.144], "face": "(01-12)", "cells_in_the_ending": 1, "outer_planes_before_relaxing": "Cu₂O₂, O₂ at 0.4 Å, La₂O₂ at 2.1 Å", "on_the_relaxed_bare_face": "each element's outermost atom lies at a depth of 0.0 Å for Cu, 0.2 Å for O and 1.8 Å for La", "note": "The lattice lengths are the unstrained crystal's, and the bare levels the strained film's.", "bare_work_function_eV": 6.39}, "fit": "5 cells of LaCuO₃(01-12) on 9 of NdS(100), with [4-3-11] along [011], in 148.0 Å² and 240 atoms; the film is strained by +0.7% and −0.5% in the plane and +0.2% along its normal", "values": {"work_of_separation_J_per_m2": 5.24, "shortest_distance_across_A": 2.27, "contact_potential_eV": 4.01}, "standard_errors": {}, "definitions": {"work_of_separation_J_per_m2": "The energy to part the interface into two relaxed slabs, with the film still strained.", "shortest_distance_across_A": "The shortest distance between an atom of the substrate and one of the film.", "contact_potential_eV": "The film's work function less the substrate's, on the bare faces that join."}, "search": ["the learned potential PET-MAD, with D3's dispersion, relaxed 32 placings of 2 pairs of endings, and has a work of separation of 5.67 J/m² for this one", "NdS ends, before relaxing and in one cell of its face, in NdS, NdS at 2.9 Å", "LaCuO₃ ends, before relaxing and in one cell of its face, in Cu₂O₂, O₂ at 0.4 Å, La₂O₂ at 2.1 Å", "the potential has no spin, and was given La in place of Nd"], "other_endings": [], "bonding": "shortest distance across 2.27 Å (O–Nd, the film's atom first); contacts within 1.17 times their covalent radii and 0.7 Å of both atoms' shortest: O–Nd 25.0 per nm² at 2.27–2.62 Å, Cu–Nd 2.0 per nm² at 2.96–3.01 Å", "structure": {"cell_A": [[12.167, 0.0, 0.0], [0.0, 12.167, 0.0], [0.0, 0.0, 38.4]], "symbols": "Nd S Nd S Nd S Nd S Nd S Nd S Nd S Nd S Nd S Nd S Nd S Nd S Nd S Nd S Nd S Nd S Nd S Nd S Nd S Nd S Nd S Nd S Nd S Nd S Nd S Nd S Nd S Nd S Nd S Nd S Nd S Nd S Nd S Nd S Nd S Nd S Nd S Nd S Nd S Nd S Nd S Nd S Nd S Nd S Nd S La La O O O O Cu Cu O O La La O O O O Cu Cu O O La La O O O O Cu Cu O O La La O O O O Cu Cu O O La La O O O O Cu Cu O O La La O O O O Cu Cu O O La La O O O O Cu Cu O O La La O O O O Cu Cu O O La La O O O O Cu Cu O O La La O O O O Cu Cu O O La La O O O O Cu Cu O O La La O O O O Cu Cu O O La La O O O O Cu Cu O O La La O O O O Cu Cu O O La La O O O O Cu Cu O O", "substrate_atoms": 90, "positions_from_the_learned_potential_A": [[12.17, 0.01, 6.85], [2.03, 2.04, 6.59], [2.03, 2.03, 9.66], [12.17, 0.01, 9.68], [0.0, 0.0, 12.62], [2.03, 2.03, 12.62], [2.12, 1.88, 16.32], [0.1, 3.96, 15.6], [2.34, 1.39, 20.44], [4.37, 2.39, 18.41], [12.17, 4.06, 6.85], [2.03, 6.09, 6.59], [2.03, 6.09, 9.66], [12.17, 4.06, 9.68], [-0.0, 4.06, 12.62], [2.03, 6.08, 12.62], [2.03, 6.14, 15.74], [12.11, 8.1, 15.45], [3.62, 4.98, 19.97], [2.31, 7.33, 18.31], [12.17, 8.12, 6.85], [2.03, 10.15, 6.59], [2.03, 10.14, 9.66], [12.17, 8.12, 9.68], [-0.0, 8.11, 12.62], [2.03, 10.14, 12.62], [1.57, 9.86, 17.22], [12.13, 11.94, 15.47], [0.08, 6.59, 20.13], [3.83, 10.95, 18.38], [4.06, 0.01, 6.85], [6.08, 2.04, 6.59], [6.08, 2.03, 9.66], [4.06, 0.01, 9.68], [4.06, -0.0, 12.62], [6.08, 2.03, 12.62], [6.18, 2.09, 16.28], [4.01, 4.06, 15.51], [6.15, 0.31, 20.13], [8.34, 1.75, 18.4], [4.06, 4.06, 6.85], [6.08, 6.09, 6.59], [6.08, 6.09, 9.66], [4.06, 4.06, 9.68], [4.06, 4.06, 12.62], [6.08, 6.08, 12.62], [6.03, 6.1, 15.78], [4.01, 8.23, 15.48], [7.39, 4.02, 20.18], [6.04, 6.29, 18.5], [4.06, 8.12, 6.85], [6.08, 10.15, 6.59], [6.08, 10.14, 9.66], [4.06, 8.12, 9.68], [4.06, 8.11, 12.62], [6.08, 10.14, 12.62], [5.89, 10.23, 16.27], [4.19, 0.19, 15.38], [4.55, 8.77, 20.26], [7.67, 10.19, 18.37], [8.11, 0.01, 6.85], [10.14, 2.04, 6.59], [10.14, 2.03, 9.66], [8.11, 0.01, 9.68], [8.11, 0.0, 12.62], [10.14, 2.03, 12.62], [10.23, 1.96, 16.34], [8.12, 4.03, 15.5], [9.88, 11.31, 20.26], [0.21, 1.21, 18.31], [8.11, 4.06, 6.85], [10.14, 6.09, 6.59], [10.14, 6.09, 9.66], [8.11, 4.06, 9.68], [8.11, 4.06, 12.62], [10.14, 6.08, 12.62], [10.15, 6.02, 15.88], [8.06, 8.07, 15.52], [11.21, 3.08, 20.31], [9.98, 5.28, 18.49], [8.11, 8.12, 6.85], [10.14, 10.15, 6.59], [10.14, 10.14, 9.66], [8.11, 8.12, 9.68], [8.11, 8.11, 12.62], [10.14, 10.14, 12.62], [9.92, 10.08, 16.21], [8.08, 0.01, 15.44], [8.43, 7.71, 20.04], [11.26, 9.28, 18.53], [5.08, 8.74, 31.38], [8.52, 7.45, 31.38], [7.09, 9.95, 31.8], [6.34, 6.59, 31.81], [5.7, 4.49, 29.92], [4.27, 6.81, 29.89], [7.38, 10.02, 29.71], [6.13, 6.35, 29.71], [6.62, 8.24, 29.55], [8.01, 5.9, 29.58], [8.58, 7.58, 27.66], [4.92, 8.79, 27.66], [5.92, 6.26, 27.76], [2.69, 7.73, 27.77], [6.96, 8.15, 25.93], [7.86, 5.58, 25.94], [6.11, 6.4, 25.81], [7.34, 10.06, 25.81], [5.33, 4.64, 25.65], [4.38, 7.23, 25.68], [4.89, 8.95, 24.0], [8.47, 7.7, 23.98], [7.16, 9.91, 23.81], [6.28, 6.47, 23.8], [5.56, 4.54, 21.57], [4.03, 6.72, 21.42], [9.76, 5.37, 21.87], [6.02, 6.41, 21.8], [6.54, 8.24, 21.39], [7.92, 5.89, 21.48], [0.22, 6.31, 31.38], [3.66, 5.01, 31.38], [2.22, 7.52, 31.8], [1.48, 4.16, 31.81], [0.83, 2.05, 29.92], [11.57, 4.38, 29.89], [2.51, 7.59, 29.71], [1.26, 3.92, 29.71], [1.75, 5.8, 29.55], [3.15, 3.47, 29.58], [3.72, 5.14, 27.66], [0.06, 6.36, 27.66], [1.06, 3.83, 27.76], [9.99, 5.3, 27.77], [2.08, 5.71, 26.01], [3.02, 3.17, 25.92], [1.26, 3.98, 25.8], [2.48, 7.61, 25.81], [0.46, 2.25, 25.62], [11.67, 4.78, 25.64], [0.01, 6.5, 23.98], [3.69, 5.21, 23.99], [2.34, 7.25, 23.87], [1.51, 4.15, 23.75], [0.63, 2.17, 21.85], [11.66, 4.87, 21.96], [4.92, 2.74, 21.83], [1.36, 4.23, 21.88], [1.25, 4.47, 19.92], [3.1, 3.38, 21.63], [7.52, 3.88, 31.38], [10.96, 2.58, 31.38], [9.52, 5.09, 31.8], [8.78, 1.72, 31.81], [8.13, 11.79, 29.92], [6.7, 1.94, 29.89], [9.81, 5.15, 29.71], [8.56, 1.48, 29.71], [9.05, 3.37, 29.55], [10.45, 1.03, 29.58], [11.02, 2.71, 27.66], [7.36, 3.93, 27.66], [8.36, 1.39, 27.76], [5.13, 2.86, 27.77], [9.39, 3.3, 25.93], [10.32, 0.73, 26.0], [8.57, 1.53, 25.8], [9.77, 5.2, 25.82], [7.72, 11.96, 25.63], [6.83, 2.37, 25.63], [7.35, 4.08, 23.97], [10.95, 2.82, 23.97], [9.52, 5.17, 23.85], [8.82, 1.61, 23.82], [7.98, 11.9, 21.64], [6.75, 2.13, 21.58], [12.17, 0.34, 21.94], [8.62, 1.6, 21.8], [9.22, 3.48, 21.55], [10.44, 1.08, 21.34], [2.65, 1.44, 31.38], [6.09, 0.15, 31.38], [4.65, 2.65, 31.8], [3.91, 11.46, 31.81], [3.27, 9.35, 29.92], [1.84, 11.68, 29.89], [4.95, 2.72, 29.71], [3.7, 11.22, 29.71], [4.18, 0.94, 29.55], [5.58, 10.77, 29.58], [6.15, 0.28, 27.66], [2.49, 1.49, 27.66], [3.49, 11.13, 27.76], [0.26, 0.43, 27.77], [4.51, 0.87, 25.99], [5.45, 10.43, 25.98], [3.69, 11.27, 25.8], [4.93, 2.75, 25.82], [2.84, 9.51, 25.52], [1.94, 12.11, 25.61], [2.48, 1.62, 23.98], [6.11, 0.44, 23.95], [4.77, 2.6, 23.85], [4.07, 11.43, 23.9], [3.24, 9.37, 22.1], [1.88, 11.94, 22.12], [7.27, 10.05, 21.78], [3.69, 11.23, 21.93], [4.31, 0.88, 21.53], [5.48, 10.67, 21.35], [9.95, 11.18, 31.38], [1.22, 9.88, 31.38], [11.95, 0.22, 31.8], [11.21, 9.02, 31.81], [10.57, 6.92, 29.92], [9.14, 9.24, 29.89], [0.08, 0.29, 29.71], [11.0, 8.78, 29.71], [11.48, 10.67, 29.55], [0.71, 8.33, 29.58], [1.28, 10.01, 27.66], [9.79, 11.23, 27.66], [10.79, 8.69, 27.76], [7.56, 10.16, 27.77], [11.81, 10.58, 25.91], [0.58, 8.0, 25.93], [10.97, 8.83, 25.82], [0.05, 0.33, 25.82], [10.12, 7.1, 25.68], [9.22, 9.68, 25.67], [9.77, 11.33, 23.98], [1.15, 10.1, 23.78], [11.9, 0.31, 23.92], [11.05, 8.85, 23.86], [10.29, 7.14, 21.3], [9.09, 9.44, 21.57], [2.38, 7.5, 21.93], [10.97, 8.87, 21.84], [11.42, 10.75, 21.92], [0.59, 7.99, 21.89]], "relaxed_positions_A": [[12.17, 0.01, 6.85], [2.03, 2.04, 6.59], [2.03, 2.03, 9.66], [12.17, 0.01, 9.68], [0.0, 0.0, 12.62], [2.03, 2.03, 12.62], [2.13, 1.96, 16.21], [0.07, 3.97, 15.48], [2.31, 1.47, 20.35], [4.3, 2.37, 18.33], [12.17, 4.06, 6.85], [2.03, 6.09, 6.59], [2.03, 6.09, 9.66], [12.17, 4.06, 9.68], [0.0, 4.06, 12.62], [2.03, 6.08, 12.62], [2.03, 6.12, 15.65], [12.08, 8.05, 15.4], [3.61, 5.0, 19.89], [2.29, 7.22, 18.22], [12.17, 8.12, 6.85], [2.03, 10.15, 6.59], [2.03, 10.14, 9.66], [12.17, 8.12, 9.68], [0.0, 8.11, 12.62], [2.03, 10.14, 12.62], [1.67, 9.7, 17.08], [12.15, 11.95, 15.43], [0.06, 6.6, 20.05], [3.96, 10.76, 18.25], [4.06, 0.01, 6.85], [6.08, 2.04, 6.59], [6.08, 2.03, 9.66], [4.06, 0.01, 9.68], [4.06, 0.0, 12.62], [6.08, 2.03, 12.62], [6.17, 2.1, 16.21], [4.04, 4.08, 15.44], [6.13, 0.3, 20.02], [8.26, 1.79, 18.31], [4.06, 4.06, 6.85], [6.08, 6.09, 6.59], [6.08, 6.09, 9.66], [4.06, 4.06, 9.68], [4.06, 4.06, 12.62], [6.08, 6.08, 12.62], [6.07, 6.09, 15.77], [4.05, 8.19, 15.41], [7.4, 4.02, 20.08], [6.03, 6.25, 18.46], [4.06, 8.12, 6.85], [6.08, 10.15, 6.59], [6.08, 10.14, 9.66], [4.06, 8.12, 9.68], [4.06, 8.11, 12.62], [6.08, 10.14, 12.62], [5.95, 10.22, 16.19], [4.21, 0.2, 15.35], [4.52, 8.76, 20.23], [7.77, 10.19, 18.29], [8.11, 0.01, 6.85], [10.14, 2.04, 6.59], [10.14, 2.03, 9.66], [8.11, 0.01, 9.68], [8.11, 0.0, 12.62], [10.14, 2.03, 12.62], [10.2, 1.94, 16.26], [8.12, 4.0, 15.43], [9.84, 11.3, 20.18], [0.23, 1.48, 18.21], [8.11, 4.06, 6.85], [10.14, 6.09, 6.59], [10.14, 6.09, 9.66], [8.11, 4.06, 9.68], [8.11, 4.06, 12.62], [10.14, 6.08, 12.62], [10.12, 5.97, 15.8], [8.08, 8.07, 15.46], [11.21, 3.14, 20.24], [9.98, 5.38, 18.44], [8.11, 8.12, 6.85], [10.14, 10.15, 6.59], [10.14, 10.14, 9.66], [8.11, 8.12, 9.68], [8.11, 8.11, 12.62], [10.14, 10.14, 12.62], [9.98, 10.04, 16.19], [8.11, -0.01, 15.4], [8.4, 7.7, 19.96], [11.43, 9.48, 18.48], [5.09, 8.73, 31.33], [8.53, 7.44, 31.33], [7.1, 9.94, 31.75], [6.35, 6.58, 31.76], [5.71, 4.48, 29.87], [4.28, 6.8, 29.84], [7.39, 10.01, 29.66], [6.14, 6.34, 29.66], [6.63, 8.23, 29.5], [8.02, 5.89, 29.53], [8.59, 7.57, 27.61], [4.93, 8.78, 27.61], [5.93, 6.25, 27.71], [2.7, 7.72, 27.72], [6.99, 8.14, 25.87], [7.85, 5.55, 25.89], [6.12, 6.4, 25.74], [7.34, 10.07, 25.74], [5.29, 4.66, 25.57], [4.39, 7.27, 25.6], [4.85, 9.01, 23.93], [8.45, 7.74, 23.89], [7.15, 9.9, 23.73], [6.31, 6.46, 23.72], [5.55, 4.53, 21.4], [4.0, 6.7, 21.37], [9.75, 5.39, 21.75], [6.01, 6.39, 21.67], [6.53, 8.24, 21.26], [7.91, 5.89, 21.36], [0.22, 6.3, 31.33], [3.66, 5.0, 31.33], [2.23, 7.51, 31.75], [1.49, 4.15, 31.76], [0.84, 2.04, 29.87], [11.58, 4.37, 29.84], [2.52, 7.58, 29.66], [1.27, 3.91, 29.66], [1.76, 5.79, 29.5], [3.16, 3.46, 29.53], [3.72, 5.13, 27.61], [0.07, 6.35, 27.61], [1.07, 3.82, 27.71], [10.0, 5.28, 27.72], [2.11, 5.69, 25.95], [3.01, 3.14, 25.86], [1.26, 3.99, 25.73], [2.48, 7.61, 25.74], [0.43, 2.27, 25.54], [11.68, 4.82, 25.56], [-0.01, 6.53, 23.89], [3.68, 5.25, 23.9], [2.33, 7.28, 23.8], [1.52, 4.16, 23.67], [0.59, 2.2, 21.75], [11.66, 4.91, 21.85], [4.92, 2.73, 21.67], [1.36, 4.27, 21.8], [1.25, 4.51, 19.87], [3.09, 3.39, 21.51], [7.52, 3.87, 31.33], [10.96, 2.57, 31.33], [9.53, 5.08, 31.75], [8.78, 1.71, 31.76], [8.14, 11.78, 29.87], [6.71, 1.93, 29.84], [9.82, 5.14, 29.66], [8.57, 1.47, 29.66], [9.06, 3.36, 29.5], [10.45, 1.02, 29.53], [11.02, 2.7, 27.61], [7.37, 3.92, 27.61], [8.37, 1.38, 27.71], [5.14, 2.85, 27.72], [9.42, 3.28, 25.87], [10.31, 0.7, 25.93], [8.57, 1.54, 25.73], [9.77, 5.21, 25.75], [7.69, 11.98, 25.55], [6.85, 2.42, 25.55], [7.35, 4.12, 23.89], [10.94, 2.84, 23.89], [9.51, 5.15, 23.77], [8.83, 1.62, 23.71], [7.94, 11.91, 21.49], [6.74, 2.14, 21.4], [12.14, 0.37, 21.8], [8.61, 1.61, 21.64], [9.22, 3.5, 21.43], [10.44, 1.1, 21.15], [2.66, 1.43, 31.33], [6.1, 0.14, 31.33], [4.66, 2.64, 31.75], [3.92, 11.45, 31.76], [3.27, 9.34, 29.87], [1.84, 11.67, 29.84], [4.96, 2.71, 29.66], [3.71, 11.21, 29.66], [4.19, 0.93, 29.5], [5.59, 10.76, 29.53], [6.16, 0.27, 27.61], [2.5, 1.48, 27.61], [3.5, 11.12, 27.71], [0.27, 0.42, 27.72], [4.55, 0.87, 25.94], [5.44, 10.41, 25.93], [3.69, 11.28, 25.74], [4.93, 2.76, 25.75], [2.8, 9.54, 25.44], [1.96, 12.15, 25.57], [2.47, 1.62, 23.91], [6.1, 0.47, 23.86], [4.77, 2.6, 23.75], [4.06, 11.47, 23.82], [3.22, 9.4, 22.03], [1.87, 12.0, 21.99], [7.24, 10.06, 21.65], [3.67, 11.26, 21.78], [4.31, 0.89, 21.37], [5.45, 10.66, 21.25], [9.96, 11.17, 31.33], [1.23, 9.87, 31.33], [11.96, 0.21, 31.75], [11.22, 9.01, 31.76], [10.57, 6.91, 29.87], [9.14, 9.23, 29.84], [0.09, 0.28, 29.66], [11.01, 8.77, 29.66], [11.49, 10.66, 29.5], [0.72, 8.32, 29.53], [1.29, 10.0, 27.61], [9.8, 11.22, 27.61], [10.8, 8.68, 27.71], [7.57, 10.15, 27.72], [11.83, 10.57, 25.86], [0.57, 7.97, 25.89], [10.97, 8.83, 25.75], [0.05, 0.33, 25.76], [10.08, 7.12, 25.59], [9.23, 9.72, 25.6], [9.78, 11.36, 23.91], [1.14, 10.13, 23.64], [11.93, 0.3, 23.84], [11.06, 8.88, 23.79], [10.26, 7.16, 21.2], [9.07, 9.44, 21.44], [2.34, 7.47, 21.81], [10.95, 8.89, 21.72], [11.38, 10.77, 21.83], [0.57, 7.97, 21.8]], "largest_force_eV_per_A": 0.037}, "notes_on_the_results": {"warnings": ["The joined cell has rearranged, moving an atom of Nd in NdS by 4.0 Å and an atom of O in LaCuO₃ by 2.4 Å, and another search could end elsewhere.", "The crystals have begun to react or mix, and the values include that. These atoms have lost at least half of their shortest bonds to their own crystal, and are bonded to the other: 2 Nd of NdS (from S to O) and 1 O of LaCuO₃ (from Cu to Nd).", "In the joined cell, through much of the slab of NdS, some distances between neighbours have changed by about 0.7 Å beyond any strain, so it may no longer have the structure that is named."]}, "run_times": ["structure search with the learned potential PET-MAD and D3 (240 atoms): 689 s on 16 vCPUs (AMD EPYC).", "r²SCAN+rVV10 relaxation of a slab in our DFT code, 3 runs (90 to 240 atoms): 159 to 1,072 s each on 16 vCPUs (AMD EPYC, Intel Xeon).", "r²SCAN+rVV10 single point of a slab in our DFT code (240 atoms): 747 s on 60 vCPUs (Intel Xeon).", "r²SCAN+rVV10 single point of a slab in our DFT code, 2 runs (90 to 150 atoms): 292 to 450 s each on 16 vCPUs (Intel Xeon)."]}